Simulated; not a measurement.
{"formula": "SnP3", "space_group": "R-3m", "property": "vacancy", "of": {"defect": "P vacancy", "ends_as": "Sn on P's site beside a vacancy of Sn", "charge": 0}, "method": {"name": "r²SCAN supercell, relaxed in a fixed cell", "program": "dft", "known_error": "In 25 pure metals the vacancy's energy was 0.3 eV from the measured one on average and up to 1.1 eV off; no alloy or metallic compound was checked, and of magnetic compounds only two oxides, whose O vacancies were 0.3 and 0.9 eV too high."}, "notes": ["It is in a supercell of 48 atoms that repeats every 9.3 Å.", "Its cell was run without spin, so no moment was looked for.", "The values leave out spin–orbit coupling."], "caution": "Some of these results are doubtful; see the notes after them.", "structure": {"cell": {"a": 7.401, "c": 10.769}, "sites": [["Sn", "6c", 0, 0, 0.2456], ["P", "18h", 0.1532, 0.8468, 0.5481]], "relaxed_in": "r²SCAN", "starting_structure": "a measured one from the Crystallography Open Database"}, "values": {"formation_energy_with_its_atom_put_in_its_element_eV": 1.18, "the_same_with_no_atom_moved_eV": 1.88, "element_as": "black P (space group Cmce; measured enthalpies usually start from red P or else from white P, which lies higher)", "change_of_net_moment_muB": null}, "ground_state": {"method": "r²SCAN", "program": "dft", "energy_above_hull_meV_per_atom": 12, "magnetic_order": "none"}, "notes_on_the_results": {"notes": ["The energy with no atom moved is rough, since it adds the gain by relaxing as found on the relaxation's coarser k-points.", "Relaxing moves the nearest atoms: 2 P by 0.16 Å outwards. One Sn atom moves into the empty site and leaves its own, so the defect is an antisite beside a vacancy of Sn. The distances that shorten by 0.4 Å or more, to under 3.6 Å, are 2 P–Sn from 3.72 to 2.64 Å, 1 Sn–Sn from 5.58 to 3.16 Å and 2 P–Sn from 4.55 to 3.27 Å.", "The final run's finer k-points raised the vacancy's energy by 0.12 eV, which is included. One Sn lies 7.9 Å away, about as far as the supercell reaches, yet its bond to one P, which is 5.6 Å from the defect, goes from 2.97 to 3.08 Å. So the distortion may be that of the defect and its copies together, and a lone one's may differ. A learned potential (PET-OMat) gave DFT its first guess. It also pushed the atoms around this vacancy to look for other minima, and the lowest that it reached in that way led DFT to the same energy as another starting structure. From the undistorted crystal, DFT reached the same energy.", "The crystal lies above a mixture that has elemental P, so P's chemical potential in it may be above the element's, which would raise the energy by as much."]}, "run_times": {"this_property": ["The learned potential PET-OMat, relaxations of a supercell with a vacancy (47 atoms, 1 defect position): 48 s on 16 vCPUs (AMD EPYC).", "r²SCAN relaxation in a fixed cell, 4 runs (18 k-points): from 34 s (48 atoms, 5 steps) to 85 s (47 atoms, 17 steps) on 16 vCPUs (AMD EPYC), summing to 4.5 min.", "r²SCAN single point, 3 runs: from 19 s (47 atoms, 18 k-points) to 1.7 min (47 atoms, 168 k-points) on 16 vCPUs (AMD EPYC), summing to 2.4 min.", "r²SCAN single point (8 atoms, 108 k-points): 11 s on 4 vCPUs (AMD EPYC).", "Together these used 2.1 vCPU-hours.", "Its runs, timed or not, include those on the perfect crystal, but not any shared ones behind its element's energy."]}}